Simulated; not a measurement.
{"formula": "Ca8Bi4H2O", "space_group": "I4/mmm", "property": "effective masses", "method": {"name": "r²SCAN+rVV10 without spin–orbit coupling or phonons, as the bare bands' conductivity masses, averaged over each edge's carriers at 300 K", "program": "The DFT code and BoltzTraP2 26.3.1", "known_error": "Without spin–orbit coupling, masses in compounds of Tl, Pb, Bi, Po or At can be far off, and in our tests on two lead chalcogenides were about four times the measured ones or more."}, "notes": ["A carrier's mass is the harmonic mean over directions.", "The distance to the next band is the least at one k-point, among the states within 0.1 eV of the edge.", "Spin–orbit coupling on its heavy atoms can change the masses markedly.", "Coordinates of k are in the reciprocal axes of the conventional cell.", "The remaining notes are on the crystal's structure and ground state.", "Without spin–orbit coupling, the gap in r²SCAN+rVV10 of a compound of Pb, Bi or Po can be far wider than the real one, as it is in PbTe and Bi₂Te₃.", "With spin–orbit coupling a gap in r²SCAN+rVV10 is usually too narrow, so it needn't be nearer the real one than the gap without."], "structure": {"cell": {"a": 4.672, "c": 34}, "sites": [["Ca", "4c", 0, 0.5, 0], ["Ca", "4d", 0, 0.5, 0.25], ["Ca", "4e", 0, 0, 0.0811], ["Ca", "4e", 0, 0, 0.3384], ["Bi", "4e", 0, 0, 0.1779], ["Bi", "4e", 0, 0, 0.432], ["O", "2a", 0, 0, 0], ["H", "4e", 0, 0, 0.2713]], "relaxed_in": "r²SCAN+rVV10", "starting_structure": "a calculated one, made by putting other elements into a structure from the Materials Project or the Crystallography Open Database and relaxing it with the learned potential PET-OMat"}, "values": {"electron_mass_mₑ": 0.86, "electron_masses_by_direction_mₑ": {"in the ab plane": 0.72, "along c": 1.4}, "electron_density_of_states_mass_mₑ": 1.2, "effective_density_of_conduction_states_at_300_K_per_cm3": 3.5e+19, "conduction_bottom_at": "zone-boundary point k = (0.5, 0.5, 0)", "distance_to_the_next_conduction_band_eV": 0.0, "hole_mass_mₑ": 0.4, "hole_masses_by_direction_mₑ": {"in the ab plane": 0.91, "along c": 0.19}, "hole_density_of_states_mass_mₑ": 0.55, "effective_density_of_valence_states_at_300_K_per_cm3": 1e+19, "valence_top_at": "zone-boundary point k = (0, 0, 1)", "distance_to_the_next_valence_band_eV": 0.08}, "ground_state": {"method": "r²SCAN+rVV10", "program": "dft", "energy_above_hull_meV_per_atom": 3, "magnetic_order": "none"}, "run_times": {"this_property": ["r²SCAN+rVV10 single point with band energies, 6 runs (15 atoms, 25 k-points): from 8 s (bands at 30 k-points) to 28 s (bands at 320 k-points) on 16 vCPUs (Intel Xeon), summing to 1.7 min.", "BoltzTraP2, band interpolation and Boltzmann transport (15 atoms, 7 bands, 253 irreducible k-points): 14 s on 4 vCPUs (Intel Xeon).", "Together these used 28 vCPU-minutes."]}}